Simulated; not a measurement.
{"formula": "Au5Ge2", "space_group": "C2/c", "property": "Mössbauer parameters", "of": {"nucleus": "197Au"}, "method": {"name": "r²SCAN", "program": "dft", "known_error": "Those of linear gold(I) were 11 to 38% too small, and those of square-planar gold(III) up to 1.9 mm/s off, most of all where the measured one is near zero."}, "notes": ["Spin–orbit coupling is left out, which can move the gradients at and beside Au. In our tests it moved some heavy elements' by next to nothing, and Bi's in Bi₂Se₃ by over half.", "The line was fitted to shifts from −1.47 to +2.45 mm/s, so one outside that range may be further off."], "values": {"sites": {"Au1": {"isomer_shift_mm_per_s": null, "quadrupole_splitting_mm_per_s": -1.54, "Vzz_1e21_V_per_m2": -13.7, "asymmetry": 0.61, "Vzz_axis": "along b"}, "Au2": {"isomer_shift_mm_per_s": null, "quadrupole_splitting_mm_per_s": -1.42, "Vzz_1e21_V_per_m2": -13.1, "asymmetry": 0.33, "Vzz_axis": "along c (towards a neighbouring Au)"}, "Au3": {"isomer_shift_mm_per_s": null, "quadrupole_splitting_mm_per_s": 1.45, "Vzz_1e21_V_per_m2": 12.9, "asymmetry": 0.59, "Vzz_axis": "at 72° to its shortest bond (to Ge)"}}}, "structure": {"cell": {"a": 15.905, "b": 5.94, "c": 5.724, "beta": 100.12}, "sites": [["Au", "4e", 0, 0.1659, 0.25], ["Au", "8f", 0.0964, 0.494, 0.5525], ["Au", "8f", 0.2437, 0.0407, 0.6274], ["Ge", "8f", 0.1159, 0.1286, 0.8339]], "relaxed_in": "r²SCAN", "starting_structure": "a calculated one from the Alexandria database"}, "ground_state": {"method": "r²SCAN", "program": "dft", "energy_above_hull_meV_per_atom": 82, "magnetic_order": "none"}, "notes_on_the_results": {"notes": ["The parameters are for atoms at rest. Velocities are for the γ ray of 77.3 keV. The splitting has the sign of eQVzz, for the ground level's tabulated quadrupole moment Q of +547 mb (Stone, IAEA, INDC(NDS)-0833, 2021). A site's number counts its element's sites in the structure's order.", "At Au1 the isomer shift comes out as +2.88 mm/s.", "At Au2 the isomer shift comes out as +1.32 mm/s.", "At Au3 the isomer shift comes out as +1.64 mm/s.", "By Löwdin's projections in the DFT code, Au1's d orbitals hold 9.64 electrons, and dxy + dx²−y² − (dxz + dyz)/2 − dz² is +0.05, with z along the axis of Vzz; Au2's d orbitals hold 9.68 electrons, and dxy + dx²−y² − (dxz + dyz)/2 − dz² is +0.01, with z along the axis of Vzz; Au3's d orbitals hold 9.69 electrons, and dxy + dx²−y² − (dxz + dyz)/2 − dz² is −0.07, with z along the axis of Vzz. These counts move charge from anions to cations, so they compare only between sites with like neighbours, and to about 0.03 electron. A positive imbalance makes Vzz more positive, but uneven p orbitals, which aren't counted, often outweigh it.", "The isomer shift is against a source in Pt, from the density at the nucleus by a straight line that is fitted to the measured shifts of 12 sites. It misses those by nearly a fifth of their range, so the shift isn't given as a value."]}, "run_times": {"this_property": ["r²SCAN single point with electric field gradients (14 atoms, 720 k-points): 69 s on 16 vCPUs (Intel Xeon).", "r²SCAN single point with electric field gradients on a coarser k-mesh as a check (14 atoms, 405 k-points): 2.4 min on 4 vCPUs (Intel Xeon).", "r²SCAN single point (14 atoms, 405 k-points): 46 s on 16 vCPUs (Intel Xeon).", "Together these used 40 vCPU-minutes."]}}